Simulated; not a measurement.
{"formula": "Ca2Fe2Ni15", "space_group": "R-3m", "property": "relaxed structure and formation energy", "method": {"name": "r²SCAN", "program": "dft", "known_error": "On magnetic metals in our tests, it missed measured formation enthalpies by 0.08 eV per atom and volumes by 2% on average. Its competing phases and elements may have used any of our builds. Put on one zero, their energies agreed within 0.13 meV per atom in nine of ten, but about one magnetic run in fifty ended in another state."}, "notes": ["A learned potential took the relaxation's first steps, and DFT finished it. No distortion of lower symmetry was looked for, except any that an order of spins or orbitals brings, so the crystal may be unstable against one.", "The hull is built from a list of measured and predicted phases of these elements, in the same method. Most of those were relaxed by a learned potential and then loosely by DFT, which in a few left the potential's cell as it was.", "In our tests the cohesive energies of 22 transition metals missed by 0.4 eV per atom on average, and a compound carries its elements' errors in proportion.", "The states at the Fermi level are averaged over about 0.1 eV.", "A label such as Ni1 counts that element's sites, in the structure's order.", "Our list of phases has no other structure of this formula, so none was compared.", "r²SCAN puts the magnetic metals Cr, Fe and Co too low in energy beside many of their compounds, so one that has been made can seem unstable, most of all where that element is among its competing phases. In our tests, the formation energies of CoSb, Co₂P, Zr₂Co, HfCo₂, FeGe, FeSi and Cr₃Si lay about 0.1 to 0.2 eV per atom above measured ones, but those of Pt's alloys with Cr or Fe (CrPt₃, FePt, FePt₃ and Fe₃Pt) lay about as far below.", "r²SCAN can give a metal moments that are too large, or that the real one lacks, and can choose the wrong order."], "values": {"formation_energy_eV_per_atom": -0.067, "energy_above_hull_meV_per_atom": 38, "cohesive_energy_eV_per_atom": 4.45, "band_gap_eV": 0.0, "states_at_fermi_level_per_eV_per_atom": 0.86, "unenhanced_sommerfeld_coefficient_mJ_per_K2_per_mol_of_atoms": 2.03, "density_g_per_cm3": 7.5, "volume_Å3_per_atom": 12.5, "magnetic_order": "ferromagnetic", "kind_of_order_is_decided_in_this_method": true, "net_moment_μB_per_formula_unit": 14.73, "dimensions_of_bonding": 3, "is_polar": false, "nearest_neighbours_Å": {"Fe–Fe": 2.3, "Ni–Ni": 2.36, "Ca–Ni": 2.94}, "neighbours": {"Ca": "18 Ni at 2.94 to 3.21 Å and 1 Fe at 3.01 Å", "Fe": "1 Fe at 2.30 Å, 12 Ni (3 at 2.54, 3 at 2.55 and 6 at 2.68 Å) and 1 Ca at 3.01 Å", "Ni1": "8 Ni (4 at 2.36 and 4 at 2.37 Å), 2 Fe at 2.54 Å and 2 Ca at 3.21 Å [icosahedron]", "Ni2": "8 Ni at 2.36 to 2.54 Å, 2 Fe at 2.68 Å and 2 Ca at 2.94 Å [distorted icosahedron]", "Ni3": "8 Ni at 2.37 to 2.54 Å, 1 Fe at 2.55 Å and 3 Ca (1 at 2.98, 1 at 3.10 and 1 at 3.14 Å) [distorted icosahedron]"}, "shortest_distances_of_other_pairs_Å": {"Ca–Ca": 3.71}, "lowest_mixture_of_other_formulas": [{"formula": "Ca2Ni7", "space_group": "R-3m", "share_of_atoms": 0.474, "formation_energy_eV_per_atom": -0.105, "structure_is_from": "the Materials Project"}, {"formula": "FeNi3", "space_group": "Pm-3m", "share_of_atoms": 0.337, "formation_energy_eV_per_atom": -0.13, "structure_is_from": "the Materials Project"}, {"formula": "FeNi8", "space_group": "I4/mmm", "share_of_atoms": 0.19, "formation_energy_eV_per_atom": -0.06, "structure_is_from": "Alexandria"}], "energy_above_that_mixture_meV_per_atom": 38}, "structure": {"cell": {"a": 8.271, "c": 12.027}, "sites": [["Ca", "6c", 0, 0, 0.3456], ["Fe", "6c", 0, 0, 0.0954], ["Ni", "9d", 0.5, 0, 0.5], ["Ni", "18f", 0.2932, 0, 0], ["Ni", "18h", 0.1638, 0.8362, 0.1775]], "relaxed_in": "r²SCAN", "before_relaxation": {"source": "a calculated one from the Alexandria database", "space_group": "R-3m", "cell": {"a": 8.339, "c": 12.151}, "sites": [["Ca", "6c", 0, 0, 0.3448], ["Fe", "6c", 0, 0, 0.0951], ["Ni", "9d", 0.5, 0, 0.5], ["Ni", "18f", 0.2933, 0, 0], ["Ni", "18h", 0.1639, 0.8361, 0.1783]]}}, "notes_on_the_results": {"notes": ["The formation energy is relative to fcc Ca, ferromagnetic bcc Fe and ferromagnetic fcc Ni.", "The relaxed crystal is itself among the listed phases, one from Alexandria."]}, "run_times": {"relaxation_and_ground_state": ["The learned potential PET-OMat, first guess at the structure, which DFT may not use (19 atoms): 7 s on 4 vCPUs (Intel Xeon).", "r²SCAN single point, 9 runs: from 15 s (19 atoms, 50 k-points, spin-polarised) to 20 min (38 atoms, 128 k-points, spin-polarised, light settings) on 4 vCPUs, summing to 32 min.", "r²SCAN single point (76 atoms, 64 k-points, spin-polarised, light settings): 5.4 min on 16 vCPUs (Intel Xeon).", "r²SCAN single point (38 atoms, 192 k-points, spin-polarised): 6 s on one H100 GPU.", "r²SCAN relaxation (19 atoms, 175 k-points, spin-polarised, 4 steps): 4 s on one H100 GPU.", "r²SCAN relaxation (38 atoms, 96 k-points, spin-polarised, 5 steps): 2.5 min on 16 vCPUs (Intel Xeon Platinum 8488C).", "r²SCAN relaxation (19 atoms, 175 k-points, spin-polarised, 5 steps): 4.7 min on 4 vCPUs (Intel Xeon Platinum 8488C).", "r²SCAN single point, with its SCF unconverged (19 atoms, 200 k-points, spin-polarised, light settings): 13 min on 4 vCPUs (Intel Xeon Platinum 8259CL).", "r²SCAN single point, 2 runs (spin-polarised, light settings): 2.2 min (38 atoms, 128 k-points) and 3.0 min (19 atoms, 200 k-points) on 16 vCPUs (AMD EPYC).", "r²SCAN single point, 2 runs (spin-polarised, light settings): 3.3 min (38 atoms, 100 k-points) and 5.3 min (19 atoms, 200 k-points) on 4 vCPUs (Intel Xeon).", "r²SCAN single point with band energies (19 atoms, 400 k-points, bands at 110 k-points, spin-polarised): 4 s on one H100 GPU.", "Together these used 7.4 vCPU-hours and 14 s of an H100."]}}